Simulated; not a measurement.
{"formula": "Sc6CS3", "space_group": "P2_1/c", "property": "relaxed structure and formation energy", "method": {"name": "r²SCAN", "program": "dft", "known_error": "On compounds other than oxides and halides in our tests, it missed measured formation enthalpies by 0.06 eV per atom and volumes by 1.6% on average. Its competing phases and elements may have used any of our builds. Put on one zero, their energies agreed within 0.13 meV per atom in nine of ten, but about one magnetic run in fifty ended in another state."}, "notes": ["DFT took every step of the relaxation. No distortion of lower symmetry was looked for, except any that an order of spins or orbitals brings, so the crystal may be unstable against one.", "The hull is built from a list of measured and predicted phases of these elements, in the same method. Most of those were relaxed by a learned potential and then loosely by DFT, which in a few left the potential's cell as it was.", "In our tests the cohesive energies of 22 transition metals missed by 0.4 eV per atom on average, and a compound carries its elements' errors in proportion.", "The states at the Fermi level are averaged over about 0.1 eV.", "A label such as Sc1 counts that element's sites, in the structure's order.", "The formation energy is relative to hcp Sc (ferromagnetic in r²SCAN, unlike the real metal; the moments lower that metal by about 40 meV per Sc atom), graphite and orthorhombic S₈.", "Our list of phases has no other structure of this formula, so none was compared."], "caution": "Some of these results are doubtful; see the notes after them.", "values": {"formation_energy_eV_per_atom": -1.371, "energy_above_hull_meV_per_atom": 123, "cohesive_energy_eV_per_atom": 5.44, "band_gap_eV": 0.0, "states_at_fermi_level_per_eV_per_atom": 0.69, "unenhanced_sommerfeld_coefficient_mJ_per_K2_per_mol_of_atoms": 1.62, "density_g_per_cm3": 3.54, "volume_Å3_per_atom": 17.74, "magnetic_order": "none", "dimensions_of_bonding": 3, "is_polar": false, "nearest_neighbours_Å": {"Sc–C": 2.23, "Sc–S": 2.55}, "neighbours": {"Sc1": "1 C at 2.23 Å, 4 S at 2.55 to 2.80 Å and 11 Sc at 3.14 to 3.81 Å", "Sc2": "1 C at 2.28 Å, 3 S (1 at 2.55, 1 at 2.58 and 1 at 2.71 Å) and 9 Sc at 3.14 to 3.52 Å [1 more S at 3.65 Å]", "Sc3": "1 C at 2.34 Å, 3 S (1 at 2.58, 1 at 2.60 and 1 at 2.68 Å) and 10 Sc at 3.14 to 3.65 Å", "C": "6 Sc (2 at 2.23, 2 at 2.28 and 2 at 2.34 Å)", "S1": "6 Sc (2 at 2.55 and 4 at 2.58 Å)", "S2": "7 Sc at 2.55 to 2.80 Å"}, "lowest_mixture_of_other_formulas": [{"formula": "Sc6CS5", "space_group": "C2/m", "share_of_atoms": 0.4, "formation_energy_eV_per_atom": -1.96, "structure_is_from": "Alexandria"}, {"formula": "Sc3CS2", "space_group": "C2/m", "share_of_atoms": 0.4, "formation_energy_eV_per_atom": -1.777, "structure_is_by_analogy": true}, {"formula": "Sc", "share_of_atoms": 0.2}], "energy_above_that_mixture_meV_per_atom": 123}, "structure": {"cell": {"a": 5.895, "b": 6.672, "c": 10.396, "beta": 119.77}, "sites": [["Sc", "4e", 0.0936, 0.2055, 0.4367], ["Sc", "4e", 0.2455, 0.6668, 0.4205], ["Sc", "4e", 0.3869, 0.026, 0.2271], ["C", "2a", 0, 0, 0], ["S", "2d", 0.5, 0, 0.5], ["S", "4e", 0.1654, 0.1206, 0.7186]], "relaxed_in": "r²SCAN", "before_relaxation": {"source": "a calculated one from the Alexandria database", "space_group": "P2_1/c", "cell": {"a": 5.931, "b": 6.675, "c": 10.433, "beta": 120.22}, "sites": [["Sc", "4e", 0.0946, 0.2029, 0.4376], ["Sc", "4e", 0.2437, 0.6673, 0.4206], ["Sc", "4e", 0.385, 0.0283, 0.2273], ["C", "2a", 0, 0, 0], ["S", "2d", 0.5, 0, 0.5], ["S", "4e", 0.1692, 0.1195, 0.7194]]}}, "notes_on_the_results": {"notes": ["Through its 1 C and 4 S, Sc1 shares edges with 8 Sc, and corners with 12 Sc (Sc–C/S–Sc 87 to 180°). Through its 1 C and 3 S, Sc2 shares edges with 5 Sc, and corners with 12 Sc (Sc–C/S–Sc 78 to 180°). Through its 1 C and 3 S, Sc3 shares edges with 4 Sc, and corners with 14 Sc (Sc–C/S–Sc 78 to 180°).", "Started from a learned potential's guess instead, DFT relaxes the crystal into another form, which isn't clearly lower.", "No lower state came from starting with parallel or opposed spins. The first, coarse run had moments, which died in the relaxation."]}, "run_times": {"relaxation_and_ground_state": ["The learned potential PET-MAD, first guess at the structure, which DFT may not use (20 atoms): 18 s on 4 vCPUs (AMD EPYC).", "r²SCAN single point, 2 runs (20 atoms, spin-polarised): 69 s (36 k-points) and 82 s (24 k-points) on 4 vCPUs (Intel Xeon).", "r²SCAN single point, 27 runs (20 atoms): from 9 s (96 k-points, light settings) to 2.0 min (96 k-points, spin-polarised, light settings) on 16 vCPUs, summing to 19 min.", "r²SCAN relaxation, 5 runs (20 atoms, spin-polarised): from 48 s (40 k-points, 4 steps) to 3.2 min (120 k-points, 11 steps) on 16 vCPUs, summing to 9.5 min.", "r²SCAN single point with band energies (20 atoms, 120 k-points, bands at 204 k-points): 30 s on 16 vCPUs (Intel Xeon).", "Together these used 8.0 vCPU-hours."]}}